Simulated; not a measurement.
{"formula": "Cs2Ac2PaSe6", "space_group": "C2/m", "property": "magnetic ground state among collinear orders", "method": {"name": "r²SCAN+rVV10", "program": "dft", "known_error": "On compounds of Ce, Yb and the actinides in our tests, it told rightly whether a magnet has a net moment or is an antiferromagnet in 29 of 41, and gave moments to 30 of 43 that have no magnetic order."}, "notes": ["The moments are spins alone, and a site's is that within a sphere whose radius is about 0.4 of its atom's shortest bond.", "The values with spin–orbit coupling rest on a further run, with no atom moved and the spins started along c. All the others leave it out.", "Few compounds of Pa have been made, so a missing competing phase is likelier than usual.", "A partly filled 5f shell has several states in r²SCAN, and a calculation can end in one that is up to 0.1 eV per atom above the lowest, with another gap and another ranking of the magnetic orders.", "The moments on protactinium are the spins alone, without the orbital moment, which opposes the spin and is usually as large or larger. The real moments on protactinium, and their order, may be quite different, or they may vanish.", "r²SCAN puts the filled 5f levels of protactinium too high and the empty ones too low, so the real gap may be much wider than r²SCAN's.", "With spin–orbit coupling a gap in r²SCAN+rVV10 is usually too narrow, so it needn't be nearer the real one than the gap without."], "caution": "Some of these results are doubtful; see the notes after them.", "values": {"magnetic_order": "ferromagnetic", "kind_of_order_is_decided_in_this_method": false, "net_moment_μB_per_formula_unit": 1.0, "magnetisation_T": 0.027, "site_moments_μB": {"Pa": 0.97}, "with_spin_orbit": {"sizes_of_spin_moments_μB": {"Pa": 0.89}, "net_spin_moment_μB_per_formula_unit": 0.93}, "without_it_on_the_same_k_points": {"sizes_of_spin_moments_μB": {"Pa": 0.97}, "net_spin_moment_μB_per_formula_unit": 1.0}, "list_of_orders": [{"order": "parallel spins", "energy_meV_per_magnetic_atom": 0}, {"order": "spins opposed in none of the Pa–Pa pairs at 7.70 Å and all at 8.83 Å", "energy_meV_per_magnetic_atom": 0.0}, {"order": "spins opposed in half of the Pa–Pa pairs at 7.70 Å and none at 8.83 Å", "energy_meV_per_magnetic_atom": 0.9}, {"order": "spins opposed in half of the Pa–Pa pairs at 7.70 Å and all at 8.83 Å", "energy_meV_per_magnetic_atom": 0.9}, {"order": "spins opposed in all of the Pa–Pa pairs at 7.70 Å and none at 8.83 Å", "energy_meV_per_magnetic_atom": 1.0}]}, "structure": {"cell": {"a": 7.766, "b": 13.306, "c": 8.828, "beta": 107.32}, "sites": [["Cs", "4g", 0, 0.1715, 0], ["Ac", "4h", 0, 0.3343, 0.5], ["Pa", "2c", 0, 0, 0.5], ["Se", "4i", 0.2434, 0, 0.3094], ["Se", "8j", 0.2204, 0.1566, 0.6903]], "relaxed_in": "r²SCAN+rVV10", "starting_structure": "a calculated one from the Alexandria database"}, "ground_state": {"method": "r²SCAN+rVV10", "program": "dft", "energy_above_hull_meV_per_atom": 43}, "notes_on_the_results": {"notes": ["By their coarse meshes of k-points, the list's energies can be several meV off.", "The magnetic order is undecided, since the lowest states are too close to rank with confidence. One of them has opposed spins and no net moment, and the values are for another. The spins lie 7.7 Å or more apart and hardly couple, so they would be paramagnetic at all but the lowest temperatures.", "This is the lowest state found from seven collinear starts. The list's distances and energies, per Pa, are from rougher runs with fewer k-points, on the structure relaxed from parallel spins. With the full k-points, and relaxed only where that promised a gain, the best other state lies within 0.1 meV per Pa of it. The list leaves out further states, from +1.0 up."]}}